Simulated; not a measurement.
{"formula": "LiMgPtSn", "space_group": "F-43m", "property": "orbital make-up of the electronic states", "method": {"name": "r²SCAN, with Löwdin's projections of the states", "program": "our DFT code", "known_error": "In our tests on 61 crystals, our DFT code and VASP agreed within 0.05 eV on a centre and 1 point on a share nine times in ten, but another choice of orbitals often changes a share by 10 to 60% of itself, and typically moves a centre by 0.1 eV, or by 0.3 for an early metal's d and 0.7 for a metal's p."}, "notes": ["Our DFT code projects the states on free atoms' orbitals, made orthogonal by Löwdin's method, and our own script averages over energy, so counts and shares are approximate.", "A shell's centre is the mean energy of the middle 80% of its filled states, over all its element's atoms, and its marks are the means around their 10% and 90% points. Its count includes its share of the bonds, so a formally empty shell has one too.", "Energies are from the Fermi level, and states are counted down to −12 eV, or −17 for Sn 5s and Sn 5p. A shell may have gaps between its marks, so its centre is a mean and needn't be a level. Weight in a distant band can pull a mark far out, and the centre too.", "Densities of states are of both spins, and are converged to about 5%, except beside narrow peaks and in dips. Those at the Fermi level are averaged over about 0.1 eV, so beside a steep edge they take in its tail.", "The rest of the states lies in shells that aren't named, such as most elements' outer s, or in no orbital, as between the atoms. Most metals' empty p shells aren't projected on, so their neighbours' counts and shares take in part of that weight.", "These states are calculated without spin–orbit coupling, which would split Pt 5d and Sn 5p."], "values": {"filled_shells": {"Pt 5d": {"electrons_per_atom": 9.3, "centre_eV": -3.62, "lower_mark_eV": -4.8, "upper_mark_eV": -2.1}, "Sn 5s": {"electrons_per_atom": 1.5, "centre_eV": -8.16, "lower_mark_eV": -9.6, "upper_mark_eV": -3.1}, "Sn 5p": {"electrons_per_atom": 3.6, "centre_eV": -3.35, "lower_mark_eV": -5.8, "upper_mark_eV": -0.6}}, "states_at_the_fermi_level_per_eV_per_atom": 0.26, "mean_states_per_eV_per_atom_in_ranges_from_the_fermi_level": {"−1.5 to 0 eV": 0.34, "−0.3 to 0 eV": 0.28, "0 to 0.3 eV": 0.25, "0 to 1.5 eV": 0.15}, "shares_at_the_fermi_level_percent": {"Sn 5p": 53, "Pt 5d": 20, "Sn 5s": 4, "the rest": 24}, "states_at_the_fermi_level_per_eV_per_atom_of_its_element": {"Pt 5d": 0.21, "Sn 5s": 0.039, "Sn 5p": 0.55}}, "structure": {"cell": {"a": 6.439}, "sites": [["Li", "4a", 0, 0, 0], ["Mg", "4c", 0.25, 0.25, 0.25], ["Pt", "4b", 0.5, 0.5, 0.5], ["Sn", "4d", 0.75, 0.75, 0.75]], "relaxed_in": "r²SCAN", "starting_structure": "a measured one from the Crystallography Open Database"}, "ground_state": {"method": "r²SCAN", "program": "our DFT code", "energy_above_hull_meV_per_atom": 0, "magnetic_order": "none"}, "notes_on_the_results": {"notes": ["Within 1.5 eV of the Fermi level the density of states, per eV and atom and averaged over about 0.1 eV, is highest (0.40) at −1.35 eV. Within 1.5 eV of the Fermi level it is lowest (0.063) at the upper end of that range."]}, "run_times": {"this_property": ["Our DFT code, r²SCAN single point with density of states (4 atoms, 10×10×10 k-mesh, 18×18×18 k-mesh for the density of states): 14 s on 4 vCPUs (AMD EPYC)."]}}